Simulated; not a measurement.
{"guest": "In", "face": "RhAl(110)", "about": "In in place of Al, from the face inwards. That bears on whether it gathers at the face of a growing film of RhAl, or is buried in it. The face was cut from the crystal with a = 2.99 Å, with Al and Rh outermost.", "method": "Plane-wave PAW DFT in VASP 6.6.1, with its usual datasets at 450 eV. rev-vdW-DF2 made the structures, from the proposals of the learned potential PET-MAD. RPBE, BEEF-vdW and r²SCAN+rVV10 are single points on those, with all lengths scaled to each one's own lattice. The face is an ideal one, in a small cell with no other defect, and energies are electronic unless they say otherwise. The slab is Al36Rh36, 10.7 Å thick with its lowest 24 atoms held, in a cell of 0.76 nm² by 24.1 Å. Its k-mesh is 3×3 for structures and 4×4 shifted for energies, which are extrapolated from a Gaussian smearing of 0.2 eV, and have a dipole correction. The slab's runs have no spin, and each state was tested for a magnet from one start in rev-vdW-DF2. Against rev-vdW-DF2's, lengths are +1.1% in RPBE, +0.7% in BEEF-vdW, -0.5% in r²SCAN+rVV10. The guest is counted from InH3 less 3/2 H2, in the gas, and the atom that it replaces from solid Al, which needn't be in equilibrium with this compound.", "search": "One Al atom was replaced in each of 3 of its planes. At each site, PET-MAD relaxed 32 starts up to 1.5 Å off the site, and DFT the lowest one or two that stayed within 2.4 Å of it and left the other atoms on theirs. Any structure in which whole planes of the film had slid was set aside, even if lower, since these values are for the unfaulted film. The guest may be lower between the atoms, on top of the face, or where a neighbour has filled the site, none of which is sought here, and nor is any barrier.", "known_errors": ["Our check against measurements, mostly quoted ones, had only lone atoms in pure metals, with no halogen and only two on a lattice site. It added the interstitials' zero-point energies. For the deepest H's energy against the enthalpy of solution in the bulk, in 14 cases (H), rev-vdW-DF2 was off by a mean 0.11 eV (24% of their mean size), and by 21% in the changes between them, which met our mark. The first figure is 42% in RPBE, 52% in BEEF-vdW and 23% in r²SCAN+rVV10. For the face's state against the deepest, beside the enthalpy of segregation, in 15 cases (C, S, Si and H), rev-vdW-DF2 was off by a mean 0.29 eV (23% of their mean size), and by 56% in the changes between them, which missed our mark. The first figure is 25% in RPBE, 25% in BEEF-vdW and 30% in r²SCAN+rVV10. Those on a lattice site were off by 0.70 eV (50%) and 0.75 eV (79%), against measurements that we had marked beforehand as weak.", "In random samples, the differences between a case's states and tops moved by a mean 0.01 eV (1% of their mean size) and at most 0.10 eV, in 174 cases, with two more k-points each way in rev-vdW-DF2. Lone atoms' formation energies then moved by a mean 0.01 eV (1% of their mean size) and at most 0.14 eV, in 171 cases. The Bader charges' grid wasn't tested.", "Our DFT code, a second code with its own datasets, differed on the energies between states and tops by a mean 0.02 eV (1% of their mean size) and at most 0.14 eV, in 122 cases, and in r²SCAN+rVV10 by a mean 0.02 eV (1% of their mean size) and at most 0.15 eV, in 122 cases. It didn't repeat the formation energies.", "On lattice sites, a larger slab moved those differences in rev-vdW-DF2 by a mean 0.11 eV (13% of their mean size) and at most 0.53 eV, in 18 cases, and the formation energies by a mean 0.09 eV (5% of their mean size) and at most 0.59 eV, in 20 cases.", "Between the atoms, a larger slab moved those differences in rev-vdW-DF2 by a mean 0.08 eV (4% of their mean size) and at most 0.37 eV, in 9 cases, and the formation energies by a mean 0.05 eV (4% of their mean size) and at most 0.20 eV, in 9 cases.", "With three times the starts, on the same potential, 1 of 119 states and 1 of 15 tops were new or over 0.05 eV lower."], "sites": [{"site_under_the_outermost_atoms_Å": 0.0, "the_guest_lies": "in the site", "formation_energy_eV": {"rev-vdW-DF2": -1.75, "RPBE": -1.35, "BEEF-vdW": -1.69, "r²SCAN+rVV10": -1.75, "range": "0.40 eV, 24% of their mean size", "signs": "agree"}, "energy_over_that_at_4.3_Å_eV": {"rev-vdW-DF2": -1.63, "RPBE": -1.67, "BEEF-vdW": -1.68, "r²SCAN+rVV10": -1.69, "range": "0.06 eV, 4% of their mean size", "signs": "agree"}, "in_rev-vdW-DF2": {"move_off_the_site_Å": 0.52, "height_over_the_clean_face's_outermost_atoms_Å": 0.52, "nearest_neighbours_Å": {"Rh": [2.73, 2.73, 2.73, 2.73, 3.15, 3.15], "Al": [3.04, 3.04]}, "bader_charge_e": 0.42, "largest_move_of_a_film_atom_Å": 0.06, "it_and_its_neighbours_Å": "In 0.00 0.00 0.52; Rh -2.54 0.71 -0.18; Rh 2.54 -0.71 -0.18; Rh -1.53 -2.15 -0.19; Rh 1.53 2.15 -0.19; Al 1.00 -2.82 -0.02; Al -1.00 2.82 -0.02; Rh 0.50 -1.41 -2.25; Rh -0.50 1.41 -2.25"}}, {"site_under_the_outermost_atoms_Å": 2.2, "the_guest_lies": "in the site", "formation_energy_eV": {"rev-vdW-DF2": -0.14, "RPBE": 0.29, "BEEF-vdW": -0.04, "r²SCAN+rVV10": -0.06, "range": "0.43 eV, 325% of their mean size", "signs": "differ"}, "energy_over_that_at_4.3_Å_eV": {"rev-vdW-DF2": -0.02, "RPBE": -0.02, "BEEF-vdW": -0.02, "r²SCAN+rVV10": -0.01, "range": "0.01 eV, of values near zero", "signs": "too near zero to tell"}, "in_rev-vdW-DF2": {"move_off_the_site_Å": 0.03, "height_over_the_clean_face's_outermost_atoms_Å": -2.15, "nearest_neighbours_Å": {"Rh": [2.6, 2.6, 2.65, 2.65, 2.65, 2.65, 2.69, 2.69], "Al": [3.01, 3.01, 3.03, 3.03, 3.07, 3.07]}, "bader_charge_e": 0.6, "largest_move_of_a_film_atom_Å": 0.13, "it_and_its_neighbours_Å": "In 0.00 0.00 -2.15; Rh 0.52 -1.47 -0.08; Rh -0.52 1.47 -0.08; Rh -1.52 -2.17 -2.24; Rh 1.52 2.17 -2.24; Rh -2.55 0.73 -2.24; Rh 2.55 -0.73 -2.24; Rh -0.51 1.44 -4.37; Rh 0.51 -1.44 -4.37; Al 1.00 -2.83 -2.14; Al -1.00 2.83 -2.14; Al 2.00 0.71 -4.31; Al -2.00 -0.71 -4.31; Al -2.00 -0.70 0.07; Al 2.00 0.70 0.07"}}, {"site_under_the_outermost_atoms_Å": 4.3, "the_guest_lies": "in the site", "formation_energy_eV": {"rev-vdW-DF2": -0.12, "RPBE": 0.31, "BEEF-vdW": -0.01, "r²SCAN+rVV10": -0.05, "range": "0.43 eV, 351% of their mean size", "signs": "differ"}, "in_rev-vdW-DF2": {"move_off_the_site_Å": 0.03, "height_over_the_clean_face's_outermost_atoms_Å": -4.29, "nearest_neighbours_Å": {"Rh": [2.63, 2.63, 2.65, 2.65, 2.65, 2.65, 2.67, 2.67], "Al": [3.01, 3.01, 3.03, 3.03, 3.03, 3.03]}, "bader_charge_e": 0.59, "largest_move_of_a_film_atom_Å": 0.12, "it_and_its_neighbours_Å": "In 0.00 0.00 -4.29; Rh -0.51 1.45 -2.15; Rh 0.51 -1.45 -2.15; Rh -1.53 -2.17 -4.31; Rh 1.53 2.17 -4.31; Rh -2.55 0.72 -4.31; Rh 2.55 -0.72 -4.31; Rh 0.51 -1.44 -6.47; Rh -0.51 1.44 -6.47; Al -1.00 2.84 -4.28; Al 1.00 -2.84 -4.28; Al -2.00 -0.71 -6.44; Al 2.00 0.71 -6.44; Al 2.00 0.71 -2.12; Al -2.00 -0.71 -2.12"}}], "run_times": ["rev-vdW-DF2 single points on a crystal at several volumes in VASP, 2 runs (1 to 2 atoms): 364 to 419 s each on 16 vCPUs (AMD EPYC).", "RPBE single points on a crystal at several volumes in VASP, 2 runs (1 to 2 atoms): 19 to 27 s each on 16 vCPUs (AMD EPYC).", "BEEF-vdW single points on a crystal at several volumes in VASP, 2 runs (1 to 2 atoms): 347 to 402 s each on 16 vCPUs (AMD EPYC).", "r²SCAN+rVV10 single points on a crystal at several volumes in VASP, 2 runs (1 to 2 atoms): 100 to 111 s each on 16 vCPUs (AMD EPYC).", "a search with the learned potential PET-MAD, 4 runs (72 atoms): 47 to 80 s each on 16 vCPUs (AMD EPYC, Intel Xeon).", "rev-vdW-DF2 relaxation of a slab in VASP, with the learned potential PET-MAD choosing the steps, 5 runs (72 atoms): 937 to 1,828 s each on 16 vCPUs (AMD EPYC, Intel Xeon).", "rev-vdW-DF2 single point on a slab in VASP, with Bader's charges by critic2, 4 runs (72 atoms): 408 to 942 s each on 16 vCPUs (AMD EPYC).", "RPBE, BEEF-vdW and r²SCAN+rVV10 single points on a slab in VASP, 4 runs (72 atoms): 3,312 to 5,193 s each on 16 vCPUs (AMD EPYC, Intel Xeon).", "rev-vdW-DF2 test for spin in VASP, 4 runs (72 atoms): 9,140 to 13,346 s each on 16 vCPUs (AMD EPYC).", "rev-vdW-DF2 relaxation of a molecule, and its single points in four functionals, in VASP, 2 runs (2 to 4 atoms): 132 to 344 s each on 16 vCPUs (AMD EPYC)."]}